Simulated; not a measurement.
{"formula": "Ba2HgF8", "space_group": "Immm", "property": "band gap", "method": {"name": "HSE06, without phonons or spin–orbit coupling", "program": "dft", "known_error": "In our tests on 27 semiconductors to which it gave under 1 eV, HSE06 missed the measured gap by 0.2 eV on average."}, "notes": ["HSE06's band edges were sought on its k-mesh, at points where the ground state's bands lie at or near their edges, and where its own levels pointed to a narrower gap. So a place that symmetry doesn't fix is usually taken from those bands, and is only rough.", "HSE06 with spin–orbit coupling isn't set up here for magnets.", "Spin–orbit coupling, which is left out, may change this gap.", "Coordinates of k are in the reciprocal axes of the conventional cell.", "The remaining notes are on the crystal's structure and ground state.", "Without a U, r²SCAN can turn an insulating oxide or halide with moments into a metal.", "r²SCAN can give a metal moments that are too large, or that the real one lacks, and can choose the wrong order."], "caution": "Some of these results are doubtful; see the notes after them.", "structure": {"cell": {"a": 4.66, "b": 5.389, "c": 13.343}, "sites": [["Ba", "4i", 0, 0, 0.3318], ["Hg", "2a", 0, 0, 0], ["F", "4h", 0, 0.257, 0.5], ["F", "4j", 0.5, 0, 0.2259], ["F", "8l", 0, 0.2424, 0.1132]], "relaxed_in": "r²SCAN", "starting_structure": "a calculated one from the Alexandria database"}, "values": {"band_gap_eV": 0.18, "gap_type": "indirect", "valence_top_at": "near k = (0.56, 0, 0)", "conduction_bottom_at": "near k = (0, 0.33, 1)", "least_direct_gap_eV": 0.27, "least_direct_gap_at": "near k = (0.49, 0, 0)", "band_gap_with_spin_orbit_eV": null}, "ground_state": {"method": "r²SCAN", "program": "dft", "energy_above_hull_meV_per_atom": 7, "band_gap_eV": 0.0, "band_gap_with_spin_orbit_eV": 0.0, "magnetic_order": "ferrimagnetic", "kind_of_order_is_decided_in_this_method": false}, "notes_on_the_results": {"notes": ["HSE06 loses the moments that r²SCAN has, so its result is for a state without any.", "The remaining notes are on the crystal's structure and ground state.", "The magnetic order is undecided, since a rougher run with opposed spins, which are slight within the atomic spheres, ended near or below parallel spins and wasn't followed up."]}, "run_times": {"this_property": ["HSE06 single point with band energies, 2 runs (11 atoms, 100 k-points, spin-polarised): 78 s (bands at 13 k-points) and 2.4 min (bands at 6 k-points) on 16 vCPUs."]}}